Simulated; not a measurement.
{"material": "amorphous Nb₅₅Si₄₅ oxide", "nominal_atomic_percent": {"Nb": 16.79, "O": 69.47, "Si": 13.74}, "how_its_cells_were_made": "The learned potential PET-MAD-S 1.6 cooled 6 melts of about 99 atoms (starting temperature 4000 to 4300 K) at 87 to 94 K/ps, with its pressure corrected to DFT's, to 45% of their starting temperature, and then to 300 K in a few ps. VASP, in r²SCAN+rVV10 without spin, then relaxed each glass's atoms and volume at 0 K. Springs kept the hot anions from pairing. So fast a quench leaves more disorder than a real glass has, and the composition may really crystallise or unmix.", "cell": "Number 4 of 6. One cell's values scatter about the glass's.", "atoms_in_the_cell": {"Nb": 16, "O": 68, "Si": 14}, "structure": {"method": "A learned potential's quench, last relaxed in r²SCAN+rVV10 by our DFT code.", "cubic_cell_side_angstrom": 11.436, "positions_angstrom": {"Nb": [[1.42, 10.57, 8.28], [3.55, 4.28, 9.32], [8.39, 3.74, 11.21], [9.53, 11.06, 6.83], [5.9, 2.02, 2.11], [6.8, 1.61, 6.63], [9.47, 10.09, 10.25], [3.83, 11.14, 6.57], [4.14, 8.32, 1.85], [10.97, 5.96, 6.77], [10.0, 6.79, 10.17], [1.22, 8.84, 11.14], [2.73, 4.23, 5.79], [4.74, 4.94, 0.48], [2.77, 7.41, 7.67], [10.96, 4.55, 3.51]], "O": [[4.42, 1.83, 3.24], [5.18, 2.81, 0.71], [1.56, 0.34, 9.75], [6.83, 3.37, 3.18], [11.21, 9.92, 9.78], [7.17, 8.14, 7.4], [8.98, 5.64, 11.12], [5.67, 8.39, 3.0], [8.01, 2.05, 1.1], [3.33, 11.42, 4.78], [5.02, 9.42, 0.48], [7.41, 7.78, 4.91], [6.09, 0.12, 1.83], [2.46, 2.5, 4.91], [10.66, 5.88, 8.76], [3.12, 0.52, 0.4], [10.4, 3.13, 4.58], [7.71, 0.18, 6.02], [5.23, 4.62, 9.92], [2.15, 0.48, 7.21], [10.22, 3.19, 11.12], [2.05, 8.98, 9.44], [4.93, 6.72, 0.81], [4.61, 7.92, 8.17], [3.62, 3.83, 7.37], [1.13, 10.35, 0.9], [7.54, 9.91, 0.36], [6.29, 9.93, 8.95], [0.11, 7.3, 11.12], [3.26, 9.97, 2.33], [3.23, 7.0, 2.96], [2.01, 0.83, 2.75], [0.79, 7.31, 7.19], [2.67, 5.96, 8.88], [0.22, 4.08, 1.75], [5.25, 9.86, 6.54], [3.04, 4.79, 11.13], [9.42, 0.33, 11.15], [8.25, 8.47, 2.55], [9.35, 6.95, 6.62], [3.12, 6.39, 6.27], [1.61, 4.94, 3.76], [5.09, 1.34, 6.11], [2.65, 9.51, 7.11], [8.93, 11.11, 2.22], [7.0, 4.63, 0.97], [10.77, 5.94, 4.68], [4.0, 4.87, 4.54], [3.82, 4.58, 2.1], [4.31, 0.11, 8.48], [1.21, 2.26, 0.09], [7.75, 3.41, 9.68], [7.97, 2.98, 5.94], [3.16, 2.45, 9.82], [8.93, 10.9, 8.54], [10.6, 1.65, 1.7], [10.04, 4.21, 6.94], [9.9, 9.22, 0.6], [5.87, 0.26, 10.73], [1.05, 4.72, 6.4], [9.11, 9.44, 5.97], [9.16, 4.67, 2.64], [10.0, 1.47, 6.55], [6.97, 6.11, 3.07], [6.7, 1.16, 8.44], [11.3, 10.5, 7.22], [2.6, 8.07, 0.54], [8.98, 8.26, 9.66]], "Si": [[8.67, 9.64, 1.55], [8.27, 8.06, 6.23], [5.81, 8.9, 7.77], [9.23, 0.95, 1.22], [7.54, 4.7, 2.55], [5.76, 0.02, 9.15], [2.31, 1.41, 10.71], [2.37, 11.14, 1.62], [3.02, 1.34, 3.93], [7.07, 7.68, 3.37], [11.34, 2.81, 0.81], [3.1, 5.42, 3.28], [9.61, 2.98, 6.04], [6.05, 10.63, 0.5]]}}, "density": {"method": "The volume that VASP's r²SCAN+rVV10 gave after the learned potential's quench.", "known_error": "It was 4% from the measured density (root mean square) in 45 oxide glasses and dense films.", "g_per_cm3": 3.29}, "thermal_conductivity": {"method": "Calculated by the harmonic theory of Allen and Feldman, in r²SCAN+rVV10 without spin, by our plane-wave PAW DFT code. That relaxed the cell's atoms again at its volume, to 0.003 eV/Å, and found its force constants by perturbation theory, at 500 eV and Γ. They were interpolated to 4×4×4 wavevectors, with the long-ranged forces of the Born charges. A mode's diffusivity sums its couplings to the others by the heat flux, and we gave that sum's delta function a Gaussian's standard deviation of 1.3 meV, which is four spacings of the lower half of the modes. The modes have Bose–Einstein statistics, and the structure is frozen at every temperature. Anharmonicity, the long free paths of sound waves, any electrons' heat and a film's interfaces are left out.", "known_error": "It usually reads low, and it failed its check on films. For about 55 bulk oxide glasses at room temperature, it gave a median 0.8 of the measured value, and 0.65 to 1.1 for eight in ten. About a quarter of those were measured as diffusivities, which we multiplied by our own heat capacities. For 19 oxide and nitride films the median was 0.8 too, but that range was 0.5 to 1.6, and it predicted the changes between one laboratory's films no better than assuming none. In–Zn and In–Ga–Zn oxides read 0.45 to 0.75, and no oxide of Hf or Zr could be checked. Other temperatures are nearly unchecked, and the cold values can be much lower still, as Si₃N₄'s was at 100 K.", "at_300_k_w_per_m_k": 0.669, "along_x_y_and_z_at_300_k_w_per_m_k": [0.644, 0.739, 0.624], "by_temperature_w_per_m_k": {"100 K": 0.363, "150 K": 0.482, "200 K": 0.564, "250 K": 0.623, "300 K": 0.669, "400 K": 0.732, "500 K": 0.772, "600 K": 0.798}}, "dielectric_response": {"method": "Perturbation theory in r²SCAN+rVV10 by our DFT code, on a shifted 2×2×2 mesh, with the ions' part from the harmonic modes at Γ. One soft mode can dominate that part in a cell.", "known_error": "These weren't themselves checked against measurements. In 356 oxide cells both constants were a median 2% above those of a method in VASP, whose static constant erred by about 25% against measured oxides. That one was 1.6 to 1.8 times too high for five of nine films with much La or Zr, and only 0.4 to 0.6 of the four highest measured constants, those of Nb₂O₅, SrTa₂O₆, LaLuO₃ and a bismuth borate.", "electronic_dielectric_constant": 3.22, "static_dielectric_constant": 9.92, "mean_born_charges_e": {"Nb": 5.42, "O": -2.06, "Si": 3.8}}, "run_times": ["r²SCAN+rVV10 relaxation, perturbation theory with a field and Allen–Feldman sums in our DFT code (98 atoms): 506 s on 16 vCPUs (AMD EPYC)."]}